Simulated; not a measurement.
{"formula": "Rb2TaSeCl5", "space_group": "I4mm", "property": "spin–orbit splittings at the band edges", "method": {"name": "r²SCAN with spin–orbit coupling", "program": "dft", "known_error": "In our tests on 11 semiconductors with no atom heavier than tellurium, r²SCAN's split-off energies were typically 5% under the measured ones (in Carrier and Wei, arXiv:cond-mat/0403409), while its gaps are usually too narrow, and its spin splittings have had only one test against measurement (Sakano et al., arXiv:1205.3005)."}, "notes": ["The bands, and so the gap, were made self-consistent with spin–orbit coupling, with no atom moved.", "Coordinates of k are in the reciprocal axes of the conventional cell.", "The remaining notes are on the crystal's structure and ground state.", "The gap of a halide in r²SCAN+rVV10 is typically 25 to 35% too narrow, by our tests.", "With spin–orbit coupling a gap in r²SCAN+rVV10 is usually too narrow, so it needn't be nearer the real one than the gap without."], "values": {"r²SCAN_gap_without_the_coupling_eV": 2.11, "r²SCAN_gap_with_the_coupling_eV": 2.01, "valence_top_at": "Γ", "conduction_bottom_at": "zone-boundary point k = (0, 0, 1)", "valence_spin_splitting_meV": 0, "valence_spin_splitting_coefficient_α_eV_Å": "under 0.05", "conduction_spin_splitting_meV": 0, "conduction_spin_splitting_coefficient_α_eV_Å": "under 0.05"}, "structure": {"cell": {"a": 7.017, "c": 10.267}, "sites": [["Rb", "4b", 0, 0.5, 0], ["Ta", "2a", 0, 0, 0.2285], ["Se", "2a", 0, 0, 0.001], ["Cl", "2a", 0, 0, 0.4804], ["Cl", "8c", 0.2404, 0.2404, 0.2529]], "relaxed_in": "r²SCAN+rVV10", "starting_structure": "a calculated one from the Alexandria database"}, "ground_state": {"method": "r²SCAN+rVV10", "program": "dft", "energy_above_hull_meV_per_atom": 0, "magnetic_order": "none"}, "notes_on_the_results": {"notes": ["Without the coupling, neither edge is a threefold level that lies clear of the other bands, so no split-off energy is given.", "Spins at the valence edge: the band's two branches lie within 1 meV of each other. Near Γ they have no splitting that is linear in k, or one with a coefficient under 0.05 eV Å. The fit gives about 0.005, which is too small to be resolved here.", "Spins at the conduction edge: the band's two branches lie within 1 meV of each other. Near the zone-boundary point k = (0, 0, 1) they have no splitting that is linear in k, or one with a coefficient under 0.05 eV Å. The fit gives about 0.035, which is too small to be resolved here."]}, "run_times": {"this_property": ["r²SCAN single point, 2 runs (9 atoms): 7 s (144 k-points) and 9 s (75 k-points) on 4 vCPUs.", "r²SCAN single point with band energies, 2 runs (9 atoms, 75 k-points): 11 s (bands at 11 k-points) and 16 s (bands at 42 k-points) on 4 vCPUs (Intel Xeon).", "r²SCAN+SOC single point with band energies (9 atoms, 75 k-points, with a search for the band edges over many further k-points): 43 s on 16 vCPUs (Intel Xeon).", "Together these used 14 vCPU-minutes."]}}